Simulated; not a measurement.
{"formula": "ScZnIn2", "space_group": "P4/mmm", "property": "relaxed structure and formation energy", "method": {"name": "r²SCAN", "program": "dft", "known_error": "On alloys and other crystals with few anions or none in our tests, it missed measured formation enthalpies by 0.05 eV per atom and volumes by 1.5% on average. Its competing phases and elements may have used any of our builds. Put on one zero, their energies agreed within 0.13 meV per atom in nine of ten, but about one magnetic run in fifty ended in another state."}, "notes": ["A learned potential took the relaxation's first steps, and DFT finished it. No distortion of lower symmetry was looked for, except any that an order of spins or orbitals brings, so the crystal may be unstable against one.", "The hull is built from a list of measured and predicted phases of these elements, in the same method. Most of those were relaxed by a learned potential and then loosely by DFT, which in a few left the potential's cell as it was.", "In our tests the cohesive energies of 22 transition metals missed by 0.4 eV per atom on average, and a compound carries its elements' errors in proportion.", "The states at the Fermi level are averaged over about 0.1 eV.", "The formation energy is relative to hcp Sc (ferromagnetic in r²SCAN, unlike the real metal; the moments lower that metal by about 40 meV per Sc atom), hcp Zn and tetragonal In.", "Our list of phases has no other structure of this formula, so none was compared."], "structure": {"cell": {"a": 4.347, "c": 4.287}, "sites": [["Sc", "1a", 0, 0, 0], ["Zn", "1c", 0.5, 0.5, 0], ["In", "2e", 0, 0.5, 0.5]], "relaxed_in": "r²SCAN", "before_relaxation": {"source": "a calculated one from the Alexandria database", "space_group": "P4/mmm", "cell": {"a": 4.384, "c": 4.315}, "sites": [["Sc", "1a", 0, 0, 0], ["Zn", "1c", 0.5, 0.5, 0], ["In", "2e", 0, 0.5, 0.5]]}}, "values": {"formation_energy_eV_per_atom": -0.39, "energy_above_hull_meV_per_atom": 0, "cohesive_energy_eV_per_atom": 2.96, "band_gap_eV": 0.0, "states_at_fermi_level_per_eV_per_atom": 0.32, "unenhanced_sommerfeld_coefficient_mJ_per_K2_per_mol_of_atoms": 0.74, "density_g_per_cm3": 6.97, "volume_Å3_per_atom": 20.26, "magnetic_order": "none", "dimensions_of_bonding": 3, "is_polar": false, "nearest_neighbours_Å": {"Sc–In": 3.05, "Zn–In": 3.05}, "neighbours": {"Sc": "8 In at 3.05 Å and 4 Zn at 3.07 Å [cuboctahedron]", "Zn": "8 In at 3.05 Å and 4 Sc at 3.07 Å [cuboctahedron]", "In": "4 Sc at 3.05 Å, 4 Zn at 3.05 Å and 4 In at 3.07 Å [cuboctahedron]"}, "lowest_mixture_of_other_formulas": [{"formula": "ScIn3", "space_group": "Pm-3m", "share_of_atoms": 0.56, "formation_energy_eV_per_atom": -0.396, "structure_is_from": "the Materials Project"}, {"formula": "ScZnIn", "space_group": "P6_3mc", "share_of_atoms": 0.24, "formation_energy_eV_per_atom": -0.479, "structure_is_from": "OQMD"}, {"formula": "Sc3Zn17", "space_group": "Im-3", "share_of_atoms": 0.2, "formation_energy_eV_per_atom": -0.263, "structure_is_from": "the Materials Project"}], "energy_above_that_mixture_meV_per_atom": -1}, "notes_on_the_results": {"notes": ["The relaxed crystal is itself among the listed phases, one from Alexandria.", "No lower state came from starting with parallel or opposed spins."]}, "run_times": {"relaxation_and_ground_state": ["The learned potential PET-MAD, first guess at the structure, which DFT may not use (4 atoms): 17 s on 4 vCPUs (AMD EPYC).", "r²SCAN single point, 10 runs: from 5 s (4 atoms, 392 k-points, light settings) to 12 s (8 atoms, 192 k-points, spin-polarised, light settings) on 4 vCPUs (AMD EPYC), summing to 79 s.", "r²SCAN relaxation (4 atoms, 432 k-points, 5 steps): 10 s on 4 vCPUs (AMD EPYC).", "r²SCAN relaxation (4 atoms, 2,592 k-points, 5 steps): 11 s on 16 vCPUs (AMD EPYC).", "r²SCAN single point with band energies (4 atoms, 588 k-points, bands at 249 k-points): 8 s on 4 vCPUs (AMD EPYC).", "Together these used 11 vCPU-minutes."]}}